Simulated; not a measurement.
{"formula": "Fe4Rh5Au", "space_group": "P4/mmm", "property": "orbital make-up of the electronic states", "method": {"name": "r²SCAN, with Löwdin's projections of the states", "program": "our DFT code", "known_error": "In our tests on 61 crystals, our DFT code and VASP agreed within 0.05 eV on a centre and 1 point on a share nine times in ten, but another choice of orbitals often changes a share by 10 to 60% of itself, and typically moves a centre by 0.1 eV, or by 0.3 for an early metal's d and 0.7 for a metal's p."}, "notes": ["Our DFT code projects the states on free atoms' orbitals, made orthogonal by Löwdin's method, and our own script averages over energy, so counts and shares are approximate.", "A shell's centre is the mean energy of the middle 80% of its filled states, over all its element's atoms, and its marks are the means around their 10% and 90% points. Its count includes its share of the bonds, so a formally empty shell has one too.", "Energies are from the Fermi level, and states are counted down to −12 eV. A shell may have gaps between its marks, so its centre is a mean and needn't be a level. Weight in a distant band can pull a mark far out, and the centre too.", "Densities of states are of both spins, and are converged to about 5%, except beside narrow peaks and in dips. Those at the Fermi level are averaged over about 0.1 eV, so beside a steep edge they take in its tail.", "The rest of the states lies in shells that aren't named, such as most elements' outer s, or in no orbital, as between the atoms. Most metals' empty p shells aren't projected on, so their neighbours' counts and shares take in part of that weight.", "These states are calculated without spin–orbit coupling, which would split Au 5d.", "The remaining notes are on the crystal's structure and ground state.", "r²SCAN puts the magnetic metals Cr, Fe and Co too low in energy beside many of their compounds, so one that has been made can seem unstable, most of all where that element is among its competing phases.", "The magnetic orders were compared without spin–orbit coupling, which is strong on Rh, and can change which is lowest.", "r²SCAN can give a metal moments that are too large, or that the real one lacks, and can choose the wrong order."], "caution": "The crystal's structure or ground state is in some doubt; see the notes after the results.", "values": {"filled_shells": {"Fe 3d": {"electrons_per_atom": 6.4, "centre_eV": -3.97, "lower_mark_eV": -5.8, "upper_mark_eV": -1.6}, "Rh 4d": {"electrons_per_atom": 8.4, "centre_eV": -2.98, "lower_mark_eV": -5.4, "upper_mark_eV": -1.1}, "Au 5d": {"electrons_per_atom": 9.7, "centre_eV": -4.1, "lower_mark_eV": -5.7, "upper_mark_eV": -1.6}}, "states_at_the_fermi_level_per_eV_per_atom": 0.47, "mean_states_per_eV_per_atom_in_ranges_from_the_fermi_level": {"−1.5 to 0 eV": 0.81, "−0.3 to 0 eV": 0.37, "0 to 0.3 eV": 0.56, "0 to 1.5 eV": 1.02}, "shares_at_the_fermi_level_percent": {"Fe 3d": 50, "Rh 4d": 29, "Au 5d": 3, "the rest": 18}, "states_at_the_fermi_level_per_eV_per_atom_of_its_element": {"Fe 3d": 0.58, "Rh 4d": 0.27, "Au 5d": 0.16}}, "structure": {"cell": {"a": 2.999, "c": 15.49}, "sites": [["Fe", "2g", 0, 0, 0.0974], ["Fe", "2g", 0, 0, 0.2926], ["Rh", "1c", 0.5, 0.5, 0], ["Rh", "2h", 0.5, 0.5, 0.1918], ["Rh", "2h", 0.5, 0.5, 0.3788], ["Au", "1b", 0, 0, 0.5]], "relaxed_in": "r²SCAN", "starting_structure": "a calculated one from the Alexandria database"}, "ground_state": {"method": "r²SCAN", "program": "our DFT code", "energy_above_hull_meV_per_atom": 1, "magnetic_order": "ferromagnetic"}, "notes_on_the_results": {"notes": ["Within 1.5 eV of the Fermi level the density of states, per eV and atom and averaged over about 0.1 eV, is highest (1.50) at −1.40 eV. Within 1.5 eV of the Fermi level it is lowest (0.32) at −0.35 eV.", "The remaining notes are on the crystal's structure and ground state.", "The crystal's relaxation moved far from the starting structure."]}, "run_times": {"this_property": ["Our DFT code, r²SCAN single point with density of states (10 atoms, 432 k-points, 2,420-point k-mesh for the density of states, spin-polarised): 32 s on 16 vCPUs (AMD EPYC)."]}}